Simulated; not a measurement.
{"formula": "CsAcHgTe3", "space_group": "Cmcm", "property": "orbital make-up of the electronic states", "method": {"name": "r²SCAN+rVV10, with Löwdin's projections of the states", "program": "our DFT code", "known_error": "In our tests on 61 crystals, our DFT code and VASP agreed within 0.05 eV on a centre and 1 point on a share nine times in ten, but another choice of orbitals often changes a share by 10 to 60% of itself, and typically moves a centre by 0.1 eV, or by 0.3 for an early metal's d and 0.7 for a metal's p."}, "notes": ["Our DFT code projects the states on free atoms' orbitals, made orthogonal by Löwdin's method, and our own script averages over energy, so counts and shares are approximate.", "A shell's centre is the mean energy of the middle 80% of its filled states, over all its element's atoms, and its marks are the means around their 10% and 90% points. Its count includes its share of the bonds, so a formally empty shell has one too.", "Energies are from the valence-band top, and states are counted down to −12 eV, or −17 for Cs 5p, Hg 5d, Ac 6d, Te 5s and Te 5p. A shell may have gaps between its marks, so its centre is a mean and needn't be a level. Weight in a distant band can pull a mark far out, and the centre too.", "The shares of the highest filled and the lowest empty state are means over any states that are degenerate with them. Those within 0.3 eV can differ, since a flatter band nearby can outweigh that state.", "The empty d shell of Cs isn't projected on, so the other atoms' shares take in part of that weight.", "The d shell of Ac is wide enough to take in part of the neighbours' states, so its weight in the filled states can be too high.", "The f shell of Ac is empty in the free atom, so its count is mixed in from other states, and its weight in the filled states depends much on the projection.", "These states are calculated without spin–orbit coupling, which would split Cs 5p, Hg 5d and Te 5p.", "The remaining notes are on the crystal's structure and ground state.", "The gap in r²SCAN+rVV10 is typically 20 to 30% too narrow, by our tests.", "With spin–orbit coupling a gap in r²SCAN+rVV10 is usually too narrow, so it needn't be nearer the real one than the gap without."], "caution": "Some of these results are doubtful; see the notes after them.", "values": {"filled_shells": {"Cs 5p": {"electrons_per_atom": 6.0, "centre_eV": -8.19, "lower_mark_eV": -8.3, "upper_mark_eV": -8.1}, "Hg 5d": {"electrons_per_atom": 9.9, "centre_eV": -6.65, "lower_mark_eV": -6.9, "upper_mark_eV": -6.4}, "Ac 6d": {"electrons_per_atom": 1.9, "centre_eV": null, "lower_mark_eV": null, "upper_mark_eV": -0.9}, "Ac 5f": {"electrons_per_atom": 0.5, "centre_eV": -2.22, "lower_mark_eV": -9.5, "upper_mark_eV": -0.3}, "Te 5s": {"electrons_per_atom": 1.8, "centre_eV": -10.15, "lower_mark_eV": -10.6, "upper_mark_eV": -7.7}, "Te 5p": {"electrons_per_atom": 4.7, "centre_eV": -1.37, "lower_mark_eV": -3.5, "upper_mark_eV": -0.4}}, "shares_within_0.3_eV_of_the_valence_band_top_percent": {"Te 5p": 88, "Ac 5f": 6, "Hg 5d": 2, "Ac 6d": 2, "the rest": 2}, "shares_within_0.3_eV_of_the_conduction_band_bottom_percent": {"Te 5p": 34, "Ac 6d": 8, "Te 5s": 7, "the rest": 50}, "shares_of_the_highest_filled_state_percent": {"Te 5p": 89, "Ac 5f": 8, "Hg 5d": 2, "the rest": 1}, "shares_of_the_lowest_empty_state_percent": {"Te 5p": 28, "Te 5s": 10, "Ac 6d": 9, "the rest": 53}}, "structure": {"cell": {"a": 4.746, "b": 16.513, "c": 12.466}, "sites": [["Cs", "4c", 0, 0.2538, 0.25], ["Hg", "4c", 0, 0.5446, 0.25], ["Ac", "4a", 0, 0, 0], ["Te", "4c", 0, 0.9348, 0.25], ["Te", "8f", 0, 0.3653, 0.5585]], "relaxed_in": "r²SCAN+rVV10", "starting_structure": "a calculated one, made by putting other elements into a structure from the Materials Project or the Crystallography Open Database and relaxing it with the learned potential PET-OMat"}, "ground_state": {"method": "r²SCAN+rVV10", "program": "our DFT code", "energy_above_hull_meV_per_atom": 0, "magnetic_order": "none"}, "notes_on_the_results": {"notes": ["Part of Ac 6d lies far down, among the s bands, which pull its lower mark down to −10.2 eV, and can pull its centre too, which comes out at −2.80 eV, so neither is given as a value.", "The highest energy at which Cs 5p holds most of the states is −8.03 eV, and the next band begins 1.20 eV above that.", "The rest of the states lies in shells that aren't named, such as most elements' outer s, or in no orbital, as between the atoms. At the conduction-band bottom it is so large that the named shells are a poor description. Most metals' empty p shells aren't projected on, so their neighbours' counts and shares take in part of that weight."]}, "run_times": {"this_property": ["Our DFT code, r²SCAN+rVV10 single point with density of states (12 atoms, 108 k-points, 720-point k-mesh for the density of states): 76 s on 16 vCPUs (Intel Xeon)."]}}